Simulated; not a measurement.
{"formula": "Nd2Ir2O7", "space_group": "Fd-3m", "property": "magnetic ground state among collinear orders", "method": {"name": "r²SCAN", "program": "our DFT code", "known_error": "On oxides and halides that come out as metals without a U in our tests, it told rightly whether a magnet has a net moment or is an antiferromagnet in 25 of 44, and gave moments to 32 of 38 that have no magnetic order. Its competing phases and elements may have used any of our builds. Put on one zero, their energies agreed within 0.13 meV per atom in nine of ten, but about one magnetic run in fifty ended in another state."}, "notes": ["The moments are spins alone, and a site's is that within a sphere whose radius is about 0.4 of its atom's shortest bond. That holds only a third to three quarters of a 4d or 5d ion's spin.", "A label such as O2 counts that element's sites, in the structure's order.", "The values with spin–orbit coupling rest on a further run, with no atom moved and the spins started along c. All the others leave it out. That run, and the one without it on the same k-points, are VASP's in r²SCAN, since our DFT code can't add it with our PAW files that hold 4f electrons in the core. VASP's hold them there too.", "Nd is calculated as trivalent, with its 4f electrons held in the core, so their moment and levels are left out. Its PAW file is pslibrary's, regenerated with an added f projector that was set by agreement with VASP.", "Without a U, r²SCAN can turn an insulating oxide or halide with moments into a metal.", "The ground state's values with spin–orbit coupling are our DFT code's without it, plus the changes that VASP finds in r²SCAN, since our DFT code can't add it with our PAW files that hold 4f electrons in the core.", "The magnetic orders were compared without spin–orbit coupling, which is strong on Ir, and can change which is lowest.", "r²SCAN can give a metal moments that are too large, or that the real one lacks, and can choose the wrong order."], "caution": "Some of these results are doubtful; see the notes after them.", "values": {"magnetic_order_without_4f_moments": "antiferromagnetic", "kind_of_order_is_decided_in_this_method": true, "net_moment_without_4f_moments_μB_per_formula_unit": 0.0, "site_moments_without_4f_moments_μB": {"Ir": [0.47, -0.47, 0.0], "O2": [0.07, -0.07]}, "with_spin_orbit": {"sizes_of_spin_moments_without_4f_moments_μB": {"Ir": {"from": 0.0, "to": 0.29}}}, "without_it_on_the_same_k_points": {"sizes_of_spin_moments_without_4f_moments_μB": {"Ir": {"from": 0.0, "to": 0.46}}}, "list_of_orders": [{"order": "the ground state's order (spins opposed in none of the Ir–Ir pairs at 3.68 Å and half at 6.37 Å)", "energy_meV_per_magnetic_atom": -10.2}, {"order": "parallel spins (0.5 μB on Ir)", "energy_meV_per_magnetic_atom": 0}, {"order": "spins opposed in 1/3 of the Ir–Ir pairs at 3.68 Å and 2/3 at 6.37 Å", "energy_meV_per_magnetic_atom": 1.1}, {"order": "spins opposed in 2/3 of the Ir–Ir pairs at 3.68 Å and 1/3 at 6.37 Å", "energy_meV_per_magnetic_atom": 11.7}]}, "structure": {"origin_choice": 2, "cell": {"a": 10.39}, "sites": [["Nd", "16c", 0, 0, 0], ["Ir", "16d", 0.5, 0.5, 0.5], ["O", "8a", 0.125, 0.125, 0.125], ["O", "48f", 0.4187, 0.125, 0.125]], "relaxed_in": "r²SCAN", "starting_structure": "a calculated one from the Materials Project"}, "measured": ["The measured magnetic order is antiferromagnetic, in an all-in/all-out pattern on both Nd and Ir, at 1.8 K, by neutron diffraction, on a powder (Guo et al., arXiv:1610.03968, 2016). The calculation holds the 4f electrons of Nd in the core, and so leaves out their moments.", "The measured ordered moment of its Ir atoms is 0.34 μB, at 1.8 K, by neutron diffraction, on a powder (Guo et al., arXiv:1610.03968, 2016).", "A real order can be non-collinear, or repeat over a longer distance than any of the few arrangements that are calculated.", "An ordered moment that is measured by neutrons includes the orbital part, and in an antiferromagnet is lowered by zero-point fluctuations of the spins, while a calculated one is the spin within a sphere."], "ground_state": {"method": "r²SCAN", "program": "our DFT code", "energy_above_hull_meV_per_atom": 0}, "notes_on_the_results": {"notes": ["By their coarse meshes of k-points, the list's energies can be several meV off.", "Spins are parallel out to 3.67 Å, and opposed in half of the Ir–Ir pairs at 6.36 Å and in half at 7.35 Å. The spins form alternating (111) layers, 6.0 Å apart.", "This is the lowest state found from seven collinear starts. The list's distances and energies, per magnetic atom, are from rougher runs with fewer k-points, on the structure relaxed from parallel spins. With the two compared states relaxed and with the full k-points, this state lies 11.9 meV per magnetic atom below parallel spins. The list leaves out further states. The atoms that count as magnetic here are 3/4 of the Ir.", "The Ir ions lie on a symmetry axis and, by a rough count from the net moment, may have their d level partly filled, and no run started from a Jahn–Teller distortion that alternates from ion to ion. So r²SCAN could have missed a gap that needs such a distortion, or an order of the orbitals or charges.", "In its magnetic order, a distortion strains the crystal by up to 0.3%, which is averaged out in the structure that is given.", "Spin–orbit coupling takes the ground state's density of states at the Fermi level from 0.20 to 0.33 per eV per atom."]}}